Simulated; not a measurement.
{"formula": "EuZrAs2", "space_group": "R-3m", "property": "band gap", "method": {"name": "HSE06, without phonons or spin–orbit coupling", "program": "dft", "known_error": "In our tests HSE06 closed several narrow gaps, of up to 0.3 eV, and an optical one of 0.75 eV. A zero can also be false where the real crystal has a lower symmetry."}, "notes": ["The run keeps the crystal's symmetry, so it could miss a gap that needs orbitals or charges to order.", "The remaining notes are on the crystal's structure and ground state.", "r²SCAN can make the volume of a compound of divalent Eu 5% too small.", "r²SCAN can choose the wrong magnetic order in a metal."], "caution": "The crystal's structure or ground state is in some doubt; see the notes after the results.", "values": {"band_gap_eV": 0.0}, "structure": {"cell": {"a": 4.007, "c": 20.434}, "sites": [["Eu", "3a", 0, 0, 0], ["Zr", "3b", 0, 0, 0.5], ["As", "6c", 0, 0, 0.2412]], "relaxed_in": "r²SCAN", "starting_structure": "a calculated one from the Alexandria database"}, "ground_state": {"method": "r²SCAN", "program": "dft", "energy_above_hull_meV_per_atom": 0, "band_gap_eV": 0.0, "magnetic_order": "antiferromagnetic"}, "notes_on_the_results": {"notes": ["The remaining notes are on the crystal's structure and ground state.", "r²SCAN puts europium's filled 4f states too high, which often closes a gap. In that functional the crystal's electrons nearly fill whole bands, so the real one may well be a semiconductor."]}, "run_times": {"this_property": ["HSE06 single point with band energies, 2 runs (8 atoms, 100 k-points, bands at 6 k-points, spin-polarised): 79 s to 1.9 min each on 16 vCPUs (Intel Xeon).", "PBEsol+U single point, 2 runs (8 atoms, 16 k-points, spin-polarised): 5 to 6 s each on 4 vCPUs (Intel Xeon).", "PBEsol+U search for the lowest filling of the orbitals (8 atoms, 16 k-points, spin-polarised, light settings): 9 s on 4 vCPUs (Intel Xeon).", "Together these used 53 vCPU-minutes."]}}